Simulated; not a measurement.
{"formula": "BaMg(CO3)2", "space_group": "R-3c", "property": "band gap under pressure", "method": {"name": "r²SCAN, from cells of slightly less and more volume with the shape and atoms relaxed, at 0 K", "program": "dft", "known_error": "In our tests of r²SCAN on nine mostly stiff crystals without moments, the gap's dE/d ln V was on average 1.0 eV from the measured one and its dE/dP 7 meV per GPa, though a soft crystal's error per GPa can be many times that."}, "notes": ["The remaining notes are on the crystal's structure and ground state.", "The gap in r²SCAN is typically 20 to 30% too narrow, by our tests."], "caution": "Some of these results are doubtful; see the notes after them.", "structure": {"cell": {"a": 5.025, "c": 33.491}, "sites": [["Ba", "6a", 0, 0, 0.25], ["Mg", "6b", 0, 0, 0], ["C", "12c", 0, 0, 0.1306], ["O", "36f", 0.0418, 0.482, 0.2962]], "relaxed_in": "r²SCAN", "starting_structure": "a calculated one from the Materials Project"}, "values": {"gap_slope_with_pressure_meV_per_GPa": -24.5, "gap_slope_with_log_volume_eV": 1.68, "least_direct_gap_slope_with_log_volume_eV": 1.68, "hydrostatic_bulk_modulus_GPa": 68.5}, "measured": ["The measured bulk modulus is 66.2 GPa, at 298 K, by x-ray diffraction under pressure, on a single crystal (Pippinger et al., Physics and Chemistry of Minerals, 2014).", "A bulk modulus that is fitted to volumes under pressure depends on how fast the fit lets it rise with pressure, and can be off by several per cent. At room temperature it also tends to lie below its value at 0 K.", "Measured: bulk modulus 66.2 GPa (single crystal, single-crystal X-ray diffraction in a diamond-anvil cell)."], "ground_state": {"method": "r²SCAN", "program": "dft", "energy_above_hull_meV_per_atom": 1, "band_gap_eV": 4.98, "magnetic_order": "none"}, "notes_on_the_results": {"notes": ["With 2% less and more volume (steps of 0.02 in ln V), and the shape and atoms relaxed, the pressure changes by +1.42 and −1.32 GPa, which is a bulk modulus of 68.5 GPa. Each 1% of volume changes a by 0.12% and c by 0.76%.", "The r²SCAN gap changes by −37 meV when squeezed and by +30 meV when stretched, so dE/d ln V is 1.68 eV and dE/dP is −24.5 meV per GPa.", "The gap stays direct, so the least direct gap has nearly the same slope.", "Its elastic constants give a hydrostatic bulk modulus of 64.9 GPa instead, so the modulus and any slopes are rough."]}, "run_times": {"this_property": ["r²SCAN relaxation in a fixed cell, 5 runs (20 atoms, 200 k-points): from 9 s (1 step) to 15 s (5 steps) on 16 vCPUs (AMD EPYC), summing to 59 s.", "r²SCAN single point with band energies, 3 runs (20 atoms, 49 k-points, bands at 25 k-points): 11 to 12 s each on 4 vCPUs (AMD EPYC), summing to 34 s.", "Together these used 18 vCPU-minutes."]}}